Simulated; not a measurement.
{"formula": "TbInO3", "space_group": "P6_3cm", "property": "infrared spectrum", "method": {"name": "r²SCAN, from the harmonic vibrations at Γ and the Born charges", "program": "our DFT code", "known_error": "In our tests of r²SCAN on 200 measured infrared and Raman lines of 41 crystals, half of the frequencies were within 1.6% and nine in ten within 7%, soft ones worst, but no intensity was compared with a measurement; none of those tests used our PAW files with 4f in the core."}, "notes": ["By symmetry, the optical modes are 15E2, seen in Raman spectra alone; 9A1 + 14E1, seen in both Raman and infrared spectra; and 5A2 + 5B1 + 10B2, seen in neither.", "Only a few kinds of bond are examined in naming a mode's motion, so it may also stretch others.", "The lines are at their harmonic, transverse frequencies. Stability away from Γ wasn't calculated. Intensities are areas, averaged over directions and for a mole of the formula as it's written. A relative one has the largest as 100, and is null where symmetry forbids the line. Brackets give the direction of the field that is absorbed. Only the main shares of the kinetic energy are given.", "The remaining notes are on the crystal's structure and ground state.", "Tb is calculated as trivalent, with its 4f electrons held in the core, so their moment and levels are left out. Its PAW file is pslibrary's, regenerated with an added f projector that was set by agreement with VASP.", "Tb's filled 4f level can really lie above the anions' bands, and narrow the gap greatly.", "The gap in r²SCAN is usually too narrow, unless a real 4f level lies inside it."], "caution": "The crystal's structure or ground state is in some doubt; see the notes after the results.", "values": {"infrared_active_lines": 23, "strongest_line_cm-1": 278, "its_intensity_km_per_mol": 1634, "total_intensity_km_per_mol": 3438, "highest_polar_longitudinal_frequency_cm-1": 645, "lines": [{"frequency_cm-1": 64, "symmetry": "E2", "relative_intensity": null, "raman_active": true, "kinetic_energy": "Tb 80%"}, {"frequency_cm-1": 81, "symmetry": "E2", "relative_intensity": null, "raman_active": true, "kinetic_energy": "In 82%"}, {"frequency_cm-1": 96, "symmetry": "A2", "relative_intensity": null, "raman_active": false, "kinetic_energy": "Tb 88%"}, {"frequency_cm-1": 98, "symmetry": "E1 (⊥ c)", "relative_intensity": 0, "raman_active": true, "kinetic_energy": "In 55%, Tb 40%"}, {"frequency_cm-1": 105, "symmetry": "B1", "relative_intensity": null, "raman_active": false, "kinetic_energy": "Tb 98%"}, {"frequency_cm-1": 105, "symmetry": "B2", "relative_intensity": null, "raman_active": false, "kinetic_energy": "Tb 87%"}, {"frequency_cm-1": 121, "symmetry": "A1 (∥ c)", "relative_intensity": 0, "raman_active": true, "kinetic_energy": "Tb 98%"}, {"frequency_cm-1": 135, "symmetry": "E2", "relative_intensity": null, "raman_active": true, "kinetic_energy": "Tb 50%, In 46%"}, {"frequency_cm-1": 139, "symmetry": "E1 (⊥ c)", "relative_intensity": 0, "raman_active": true, "kinetic_energy": "Tb 54%, In 41%"}, {"frequency_cm-1": 142, "symmetry": "E1 (⊥ c)", "relative_intensity": 0, "raman_active": true, "kinetic_energy": "In 74%, Tb 18%"}, {"frequency_cm-1": 143, "symmetry": "E2", "relative_intensity": null, "raman_active": true, "kinetic_energy": "In 69%, Tb 23%"}, {"frequency_cm-1": 146, "symmetry": "B2", "relative_intensity": null, "raman_active": false, "kinetic_energy": "Tb 94%"}, {"frequency_cm-1": 158, "symmetry": "B2", "relative_intensity": null, "raman_active": false, "kinetic_energy": "In 83%, O 16%"}, {"frequency_cm-1": 166, "symmetry": "E1 (⊥ c)", "relative_intensity": 0, "raman_active": true, "kinetic_energy": "Tb 81%, In 17%"}, {"frequency_cm-1": 168, "symmetry": "E2", "relative_intensity": null, "raman_active": true, "kinetic_energy": "Tb 82%, In 16%"}, {"frequency_cm-1": 194, "symmetry": "B1", "relative_intensity": null, "raman_active": false, "kinetic_energy": "In 55%, O 44%"}, {"frequency_cm-1": 197, "symmetry": "E2", "relative_intensity": null, "raman_active": true, "kinetic_energy": "In 49%, Tb 44%"}, {"frequency_cm-1": 198, "symmetry": "A1 (∥ c)", "relative_intensity": 6, "raman_active": true, "kinetic_energy": "In 41%, Tb 35%, O 24%"}, {"frequency_cm-1": 199, "symmetry": "E1 (⊥ c)", "relative_intensity": 0, "raman_active": true, "kinetic_energy": "Tb 47%, In 47%"}, {"frequency_cm-1": 207, "symmetry": "A1 (∥ c)", "relative_intensity": 4, "raman_active": true, "kinetic_energy": "In 77%, O 17%"}, {"frequency_cm-1": 207, "symmetry": "A2", "relative_intensity": null, "raman_active": false, "kinetic_energy": "In 78%"}, {"frequency_cm-1": 212, "symmetry": "B2", "relative_intensity": null, "raman_active": false, "kinetic_energy": "In 79%"}, {"frequency_cm-1": 232, "symmetry": "B1", "relative_intensity": null, "raman_active": false, "kinetic_energy": "O 55%, In 43%"}, {"frequency_cm-1": 244, "symmetry": "A1 (∥ c)", "relative_intensity": 0, "raman_active": true, "kinetic_energy": "O 83%"}, {"frequency_cm-1": 270, "symmetry": "A2", "relative_intensity": null, "raman_active": false, "kinetic_energy": "O 95%"}, {"frequency_cm-1": 278, "symmetry": "E2", "relative_intensity": null, "raman_active": true, "kinetic_energy": "O 91%"}, {"frequency_cm-1": 278, "symmetry": "E1 (⊥ c)", "relative_intensity": 100, "raman_active": true, "kinetic_energy": "O 87%"}, {"frequency_cm-1": 284, "symmetry": "B2", "relative_intensity": null, "raman_active": false, "kinetic_energy": "O 95%"}, {"frequency_cm-1": 321, "symmetry": "B2", "relative_intensity": null, "raman_active": false, "kinetic_energy": "O 94%"}, {"frequency_cm-1": 322, "symmetry": "A2", "relative_intensity": null, "raman_active": false, "kinetic_energy": "O 91%"}, {"frequency_cm-1": 323, "symmetry": "E1 (⊥ c)", "relative_intensity": 0, "raman_active": true, "kinetic_energy": "O 95%"}, {"frequency_cm-1": 329, "symmetry": "A1 (∥ c)", "relative_intensity": 27, "raman_active": true, "kinetic_energy": "O 69%, In 29%"}, {"frequency_cm-1": 329, "symmetry": "E2", "relative_intensity": null, "raman_active": true, "kinetic_energy": "O 96%"}, {"frequency_cm-1": 362, "symmetry": "E2", "relative_intensity": null, "raman_active": true, "kinetic_energy": "O 96%"}, {"frequency_cm-1": 364, "symmetry": "B1", "relative_intensity": null, "raman_active": false, "kinetic_energy": "O 100%"}, {"frequency_cm-1": 366, "symmetry": "E1 (⊥ c)", "relative_intensity": 0, "raman_active": true, "kinetic_energy": "O 99%"}, {"frequency_cm-1": 381, "symmetry": "E2", "relative_intensity": null, "raman_active": true, "kinetic_energy": "O 97%"}, {"frequency_cm-1": 381, "symmetry": "A1 (∥ c)", "relative_intensity": 4, "raman_active": true, "kinetic_energy": "O 98%"}, {"frequency_cm-1": 383, "symmetry": "E1 (⊥ c)", "relative_intensity": 6, "raman_active": true, "kinetic_energy": "O 98%"}, {"frequency_cm-1": 411, "symmetry": "B2", "relative_intensity": null, "raman_active": false, "kinetic_energy": "O 91%"}, {"frequency_cm-1": 415, "symmetry": "E2", "relative_intensity": null, "raman_active": true, "kinetic_energy": "O 99%", "motion": "stretches In–O"}, {"frequency_cm-1": 419, "symmetry": "E1 (⊥ c)", "relative_intensity": 0, "raman_active": true, "kinetic_energy": "O 99%", "motion": "stretches In–O"}, {"frequency_cm-1": 446, "symmetry": "A1 (∥ c)", "relative_intensity": 9, "raman_active": true, "kinetic_energy": "O 97%"}, {"frequency_cm-1": 476, "symmetry": "E1 (⊥ c)", "relative_intensity": 28, "raman_active": true, "kinetic_energy": "O 92%", "motion": "stretches In–O"}, {"frequency_cm-1": 480, "symmetry": "E2", "relative_intensity": null, "raman_active": true, "kinetic_energy": "O 93%", "motion": "stretches In–O"}, {"frequency_cm-1": 481, "symmetry": "B1", "relative_intensity": null, "raman_active": false, "kinetic_energy": "O 99%"}, {"frequency_cm-1": 482, "symmetry": "B2", "relative_intensity": null, "raman_active": false, "kinetic_energy": "O 99%"}, {"frequency_cm-1": 486, "symmetry": "A2", "relative_intensity": null, "raman_active": false, "kinetic_energy": "O 100%"}, {"frequency_cm-1": 511, "symmetry": "E2", "relative_intensity": null, "raman_active": true, "kinetic_energy": "O 96%", "motion": "stretches In–O"}, {"frequency_cm-1": 512, "symmetry": "E1 (⊥ c)", "relative_intensity": 2, "raman_active": true, "kinetic_energy": "O 96%", "motion": "stretches In–O"}, {"frequency_cm-1": 549, "symmetry": "A1 (∥ c)", "relative_intensity": 21, "raman_active": true, "kinetic_energy": "O 96%", "motion": "stretches In–O"}, {"frequency_cm-1": 550, "symmetry": "E1 (⊥ c)", "relative_intensity": 0, "raman_active": true, "kinetic_energy": "O 93%", "motion": "stretches In–O"}, {"frequency_cm-1": 551, "symmetry": "E2", "relative_intensity": null, "raman_active": true, "kinetic_energy": "O 93%", "motion": "stretches In–O"}, {"frequency_cm-1": 593, "symmetry": "E2", "relative_intensity": null, "raman_active": true, "kinetic_energy": "O 100%", "motion": "stretches In–O"}, {"frequency_cm-1": 594, "symmetry": "E1 (⊥ c)", "relative_intensity": 0, "raman_active": true, "kinetic_energy": "O 100%", "motion": "stretches In–O"}, {"frequency_cm-1": 607, "symmetry": "A1 (∥ c)", "relative_intensity": 0, "raman_active": true, "kinetic_energy": "O 100%", "motion": "stretches In–O"}, {"frequency_cm-1": 613, "symmetry": "B2", "relative_intensity": null, "raman_active": false, "kinetic_energy": "O 96%", "motion": "stretches In–O"}, {"frequency_cm-1": 643, "symmetry": "B2", "relative_intensity": null, "raman_active": false, "kinetic_energy": "O 90%", "motion": "stretches In–O"}]}, "structure": {"cell": {"a": 6.312, "c": 12.279}, "sites": [["Tb", "2a", 0, 0, 0], ["Tb", "4b", "1/3", "2/3", 0.0374], ["In", "6c", 0.3335, 0, 0.2712], ["O", "2a", 0, 0, 0.3027], ["O", "4b", "1/3", "2/3", 0.2429], ["O", "6c", 0.3053, 0, 0.1004], ["O", "6c", 0.3626, 0, 0.4402]], "relaxed_in": "r²SCAN", "starting_structure": "a measured one from the Crystallography Open Database"}, "measured": ["The measured highest Raman-active phonon that isn't an LO mode is 610 cm⁻¹, at 20 K, by polarised Raman spectroscopy, on a single crystal (Ye et al., arXiv:2105.12656, 2021).", "A measured frequency includes anharmonicity, which a harmonic one leaves out, and a mode that the measurement doesn't see can lie higher."], "ground_state": {"method": "r²SCAN", "program": "our DFT code", "energy_above_hull_meV_per_atom": 0, "magnetic_order_without_4f_moments": "none"}, "notes_on_the_results": {"notes": ["The Born charges, as means over directions and each element's atoms, are 3.81 for Tb, 3.10 for In and −2.30 for O.", "The remaining notes are on the crystal's structure and ground state.", "Learned potentials relaxed some other structures of this formula and put them higher, and DFT didn't calculate them, so one may still be lower."]}, "run_times": {"this_property": ["Our DFT code, r²SCAN DFPT Γ-point phonons, permittivity and Born charges with their ground state (30 atoms, 75 k-points, 144-point k-mesh for the field's response in a reduced basis): 37 min on 16 vCPUs (AMD EPYC)."]}}